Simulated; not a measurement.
{"formula": "NbPt4Zn3", "space_group": "P4/mmm", "property": "optical response and colour of a metal", "method": {"name": "r²SCAN", "program": "dft", "known_error": "In our tests on 21 metals, its reflectance near 633 nm missed the measured one by 4 percentage points in the median, but by 19 to 28 in copper, TiN and AuAl₂, and in an earlier test by 38 in VN."}, "notes": ["The spectrum is that of independent particles, without local fields or spin–orbit coupling. The free electrons' damping isn't calculated, but taken as 0.1 eV. The transitions between bands are smeared by 0.1 eV, and their lifetimes, which would smooth peaks and dips, are left out.", "A reflectance is a flat surface's at normal incidence, and the colour is that of its mirror reflection in daylight. They and ε are means over polarisations. The film is free-standing and has that mean ε, and the sunlight is AM1.5G. The sphere is far smaller than the wavelength, and a value for a range is a mean over photon energy.", "The lowest plasmon is taken as the first energy at which ε₁ rises through zero with an ε₂ under 2, or under 5 if that zero is sharp. The strongest peak of energy loss can lie far higher. Over 8 eV ε₁ often grazes zero, so the plasmon can be many eV wide, and another zero could have counted. Its energy hasn't been tested against measurement."], "values": {"unscreened_plasma_energy_of_free_electrons_eV": 5.89, "least_unscreened_plasma_energy_over_polarisations_eV": 5.77, "polarisation_of_plasmon_and_onset": "none, as they are those of the mean ε", "lowest_plasmon_eV": 18.99, "interband_onset_eV": null, "reflectance_percent": {"450 nm": 54, "550 nm": 61, "633 nm": 61, "650 nm": 62}, "permittivity_at_633_nm": {"ε1": -5.8, "ε2": 22}, "interband_ε2": {"0.5 eV": 51, "0.75 eV": 43, "1 eV": 32, "1.25 eV": 37, "1.5 eV": 28, "2 eV": 21, "3 eV": 13, "5 eV": 8.5}, "plasmonic_quality_−ε1/ε2_at_633_nm": 0.27, "colour_CIELAB": {"L*": 82, "a*": -1, "b*": 6, "C*": 6}, "sunlight_absorbed_by_an_opaque_piece_percent": 35, "daylight_through_a_10_nm_film_percent": 23, "width_of_hyperbolic_range_eV": 0.0, "absorption_of_a_small_sphere_in_water_um2_per_um3": {"400 to 700 nm": 17, "700 to 1350 nm": 4.1}, "mean_interband_ε2_from_800_to_2500_nm": 37}, "structure": {"cell": {"a": 2.848, "c": 14.469}, "sites": [["Nb", "1a", 0, 0, 0], ["Pt", "2h", 0.5, 0.5, 0.1359], ["Pt", "2h", 0.5, 0.5, 0.3792], ["Zn", "1b", 0, 0, 0.5], ["Zn", "2g", 0, 0, 0.2599]], "relaxed_in": "r²SCAN", "starting_structure": "a calculated one from the Alexandria database"}, "ground_state": {"method": "r²SCAN", "program": "dft", "energy_above_hull_meV_per_atom": 10, "magnetic_order": "none"}, "notes_on_the_results": {"notes": ["The free electrons' plasma energy is 5.89 eV (5.8 across c and 6.1 along c). The mean ε₁ first rises through zero at 4.99 eV, but with an ε₂ of 8.5 that is too damped to count as a plasmon. The lowest zero that is sharp, or has little loss, is the plasmon at 18.99 eV.", "The mean ε₂ of the transitions between bands is already over 1 at 0.3 eV, the lowest energy that is looked at, so no onset is given. A clear window, in which it stays under 1 just above the plasmon, is looked for only where the plasmon lies under 5 eV.", "At 633 nm, depending on the polarisation, it reflects 59% across c and 65% along c, a contrast of 7 points by the unrounded values.", "The absorption of a small sphere of it in water has no strong, clear peak between 0.5 and 5 eV, but rises to 54 μm² per μm³ by 5 eV. The sphere's plasmon needs ε₁ near −3.5 and a small ε₂.", "From 4.21 eV to 5.73 eV, ε₁ is negative for one polarisation and positive for another, and that is the widest of several such stretches. But to count as hyperbolic it has to be larger in size than ε₂ in both, and no such range is 0.05 eV wide. Within that stretch it comes nearest at 4.88 eV, where ε is −0.78 + 8.8i across c and 1.0 + 8.2i along c."]}, "run_times": {"this_property": ["r²SCAN single point with independent-particle optics (8 atoms, 484 k-points, 242-point k-mesh for the optics, 125 bands, k·p interpolation between the k-points): 86 s on 4 vCPUs (AMD EPYC)."]}}